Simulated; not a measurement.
{"title": "GeCl₃* + H* → GeCl₂* + HCl(g), at two bonded surface atoms (Si–GeCl₃ and Si–H) on otherwise H-covered Si(110)", "sort": "elimination from an adsorbed fragment", "process": "epitaxy on Si from the vapour, or its doping, pretreatment or contamination", "equation": "GeCl₃* + H* → GeCl₂* + HCl(g)", "surface": "H-covered Si(110): unreconstructed. Each dangling bond bears H, except at the reacting site. The site is two bonded surface atoms (Si and Si), of which the first bears GeCl₃ and the second H. In the equation, * marks a group on the surface.", "series": [{"series": "elimination from an adsorbed fragment, as the reaction changes (crystal: Si; face: (110); cover of the other sites: H; site: two bonded surface atoms)", "what_changes": "the reaction", "here": "GeCl₃* + H* → GeCl₂* + HCl(g), at two bonded surface atoms (Si–GeCl₃ and Si–H)"}, {"series": "elimination from an adsorbed fragment, as the face changes (reaction: GeCl₃* + H* → GeCl₂* + HCl(g); crystal: Si; cover of the other sites: H)", "what_changes": "the face", "here": "(110), at two bonded surface atoms (Si–GeCl₃ and Si–H)"}, {"series": "elimination from an adsorbed fragment, as the crystal changes (reaction: GeCl₃* + H* → GeCl₂* + HCl(g); face: (110); cover of the other sites: H; site: two bonded surface atoms)", "what_changes": "the crystal", "here": "Si, at two bonded surface atoms (Si–GeCl₃ and Si–H)"}, {"series": "elimination from an adsorbed fragment, as the site's atoms change (reaction: GeCl₃* + H* → GeCl₂* + HCl(g); crystal: Si; face: (110); cover of the other sites: H; site: two bonded surface atoms)", "what_changes": "the site's atoms", "here": "at two bonded surface atoms (Si–GeCl₃ and Si–H)"}], "method": {"slab": "The slab has 5 atomic layers, and was built at the bulk's r²SCAN+rVV10 lattice constants. Its lowest layer is held, as is the underside's ending of H. The top's reconstruction and cover were chosen, and weren't tested against others. For this record DFT relaxed all but the 24 held atoms of the slab's 87 (GeSi₆₀H₂₃Cl₃), in a periodic cell of 11.53 by 10.87 Å at 90° (1.25 nm²) that is 25 Å high. Any DFT that went into making the slab beforehand, as for its lattice constants, was done in our DFT code, another plane-wave PAW code.", "dft": "Plane-wave PAW DFT in VASP 6.6.1, with a cutoff of 500 eV, a 2×2 mesh of k-points shifted from Γ by 0.5 and 0.5 of a step, Gaussian smearing of 0.02 eV and a dipole correction. Each gas is one molecule in a box, at the same cutoff. The PAW datasets are VASP's Cl_h, Ge_d, H_GW and Si, whose projectors are applied in real space on slabs. Structures were converged on r²SCAN+rVV10's own forces, to 0.03 eV/Å unless a doubt says otherwise, by our optimiser, in which a learned potential only chooses the next point. Each energy is then a single point from a fresh start, with its total moment held at a whole number. Where a closed shell on a slab had orbitals that polarise easily, or a narrow gap, a start with opposed moments was tried too, and a triplet if that won, if the gap was narrow or, in r²SCAN+rVV10, if one atom had filled and empty levels close together. A molecule with a small gap was tried at other total moments. Other methods began from r²SCAN+rVV10's moments, and on a slab kept an open shell's total. The lowest state is given, and that search can miss a lower one. The values in HSE06-D3(BJ), rev-vdW-DF2 and RPBE are such single points on r²SCAN+rVV10's structures, and not those methods' own minima or saddles. RPBE has no dispersion term, so can put a state that dispersion binds, as it does a large adsorbed molecule, far too high. Short launches in RPBE start each run, seed its spins, and print the charges of r²SCAN+rVV10's orbitals, which they then hold still. Their energies and forces, of which VASP can warn, aren't used.", "search": "Paths were searched with the potential PET-MAD (PET-MAD-S 1.6, learned from r²SCAN without spin), with D3(BJ) added. From 6 choices of reacting atoms it relaxed 95 poses with the bonds half made, tried to climb from 3 of them to saddles, and drove the bonds from 10 other starts, and found 13 paths, repeats included. The choices were of these sorts: the group's Cl leaves with the other site's H; the group's Cl leaves with the other site's H, and its Ge atom bonds to that site. One of the lowest paths was then tried in DFT. Each saddle has a negative curvature in DFT, and was followed down on both sides. A lower path, or another reaction altogether, may exist.", "clusters": "A value “on a cluster” is the slab's in HSE06-D3(BJ), plus the named method's less HSE06-D3(BJ)'s on H9Cl3GeSi4, which is cut from each structure around the reacting atoms, with H on its 7 cut bonds. A gas is its own cluster. Those runs are PySCF's, all-electron and scalar-relativistic (X2C), with density fitting and no counterpoise correction. The functionals are in x2c-TZVPPall with added diffuse functions, and the VV10 and rVV10 terms are evaluated on densities that were converged without them. CCSD(T) is on restricted Hartree–Fock orbitals in x2c-TZVPPall, with a frozen core, and without the empty natural orbitals that MP2 and HSE06 hardly fill. MP2 adds those orbitals and the step to x2c-QZVPPall with diffuse functions, without extrapolating. Whatever the cluster leaves out, such as most of a molecule's binding by dispersion, stays the hybrid's. As a test of the cut, the change from r²SCAN+rVV10 to HSE06-D3(BJ) in the barrier differs by 0.07 eV between cluster and slab, or 3% of that value. In six other cases, ωB97M-V's values on a cluster lay a mean 0.07 eV (6%) from its values on the whole slab in our DFT code, mostly binding more, and 0.19 eV (25%) for one adsorption.", "zero_point_terms": "They are harmonic, from the vibrations of 10 atoms at and around the reacting bonds, with all the others held. Each is for r²SCAN+rVV10's own states, and needn't suit a method whose value is between others. DFT's are from central differences of 0.03 Å, which soften the turning of an X–H, so that a free H₂'s or HF's reads up to about 200i cm⁻¹. "}, "known_errors": ["This sort of step hasn't been checked against measurements. Where 17 of our saddles' energies from the gas were set against experiments, mostly for small molecules on silicon and metals, r²SCAN+rVV10 was off by 0.38 eV on average (70% of their mean size), and too low in 16. On the same structures the error was 0.30 eV (55%) in rev-vdW-DF2, 0.28 eV (51%) in RPBE. These checks, and any counts of repeated searches, are from calculations in our DFT code, another code. On our DFT code's structures for 81 cases, VASP's barriers and energies differed from that code's by a mean 0.016 eV in r²SCAN+rVV10 (1.4% of their mean size), by 0.009 eV or less in HSE06-D3(BJ) and RPBE (under 1%), and by 0.031 eV in rev-vdW-DF2 (3%). In the 38 quickest of 64 cases that were repeated whole, r²SCAN+rVV10's values differed by a median 0.013 eV (1%). But three of those searches ended with another path or site, and had values up to fourfold, or 1.5 eV, apart.", "In 94 random steps of this kind, a second search with two to four times the tries found a path more than 0.1 eV lower, or one with no barrier, in 6, where barriers averaged 1.0 eV. Six slower ones hadn't ended, and neither search can find a mechanism that wasn't among its routes.", "In our DFT code, a finer k-mesh moved barriers and reaction energies by under 0.01 eV on average (under 1%), and by 0.17 eV at most.", "Energies are electronic ones, extrapolated to no smearing, with no zero-point, thermal or entropy terms and no spin–orbit coupling. They hold for this slab and coverage, and the slab's size wasn't varied for this case."], "doubts": ["Some of these results are doubtful; see the notes after them."], "reacting_bonds": {"site_and_mechanism": "the group's Cl leaves with the other site's H", "bonds_to_form": ["Cl85–H83"], "bonds_to_break": ["Ge84–Cl85", "Si2–H83"]}, "outcome": "One saddle was found on the path.", "values": [{"quantity": "barrier", "definition": "The energy of the saddle less that of the surface before the step.", "eV": {"r²SCAN+rVV10": 2.48, "CCSD(T) on a cluster": 2.66, "HSE06-D3(BJ)": 2.38, "rev-vdW-DF2": 2.18, "RPBE": 2.05, "ωB97M-V on a cluster": 2.62}, "agreement": "The slab's 3 methods with dispersion span 0.30 eV, or 12% of r²SCAN+rVV10's value.", "zero_point_term_to_add_eV": {"r²SCAN+rVV10": -0.07}}, {"quantity": "reverse barrier", "definition": "The energy of the saddle less that of the path's end.", "eV": {"r²SCAN+rVV10": 0.45, "CCSD(T) on a cluster": 0.54, "HSE06-D3(BJ)": 0.37, "rev-vdW-DF2": 0.27, "RPBE": 0.33, "ωB97M-V on a cluster": 0.42}, "agreement": "The slab's 3 methods with dispersion span 0.18 eV, or 40% of r²SCAN+rVV10's value.", "zero_point_term_to_add_eV": {"r²SCAN+rVV10": -0.03}}, {"quantity": "reaction energy", "definition": "The energy of the products apart less that of the surface before the step. It's negative where the step releases energy. The surface after was relaxed from this path's end, and may not be in its lowest form.", "eV": {"r²SCAN+rVV10": 2.19, "CCSD(T) on a cluster": 2.26, "HSE06-D3(BJ)": 2.2, "rev-vdW-DF2": 2.06, "RPBE": 1.58, "ωB97M-V on a cluster": 2.35}, "agreement": "The slab's 3 methods with dispersion agree on the sign, and span 0.14 eV, or 6% of r²SCAN+rVV10's value. RPBE, without dispersion, has the same sign as r²SCAN+rVV10.", "zero_point_term_to_add_eV": {"r²SCAN+rVV10": -0.07}}, {"quantity": "reaction energy before anything leaves", "definition": "The energy of the path's end less that of the surface before the step.", "eV": {"r²SCAN+rVV10": 2.04, "CCSD(T) on a cluster": 2.12, "HSE06-D3(BJ)": 2.01, "rev-vdW-DF2": 1.91, "RPBE": 1.72, "ωB97M-V on a cluster": 2.2}, "agreement": "The slab's 3 methods with dispersion agree on the sign, and span 0.13 eV, or 6% of r²SCAN+rVV10's value. RPBE, without dispersion, has the same sign as r²SCAN+rVV10.", "zero_point_term_to_add_eV": {"r²SCAN+rVV10": -0.05}}, {"quantity": "desorption energy of what leaves", "definition": "The energy of the products apart less that of the path's end. It includes the surface's relaxation afterwards, and no barrier to it was searched for.", "eV": {"r²SCAN+rVV10": 0.15, "CCSD(T) on a cluster": 0.14, "HSE06-D3(BJ)": 0.18, "rev-vdW-DF2": 0.15, "RPBE": -0.14, "ωB97M-V on a cluster": 0.15}, "agreement": "The slab's 3 methods with dispersion agree on the sign, and span 0.03 eV, or 20% of r²SCAN+rVV10's value. RPBE, without dispersion, has the opposite sign to r²SCAN+rVV10.", "zero_point_term_to_add_eV": {"r²SCAN+rVV10": -0.02}}], "rate_constants": {"about": "log₁₀ of rates in s⁻¹ over one saddle at one site, by harmonic transition-state theory. Each takes its method's energies, and r²SCAN+rVV10's quantum vibrations of the atoms that the zero-point terms cover, with those under 50 cm⁻¹ raised to that. The spread is that of the methods with dispersion. It isn't the whole error, since tunnelling, other paths, anharmonic motion and the other atoms' entropy are left out. None is given where a barrier is too low for the theory, or from a molecule that the method binds by under 3kT. They haven't been checked against measurements, and aren't rates of growth or etching.", "tables": [{"of": "From the surface before the step over the saddle.", "rates": [{"celsius": 400, "log10_per_second": {"r²SCAN+rVV10": -4.0, "CCSD(T) on a cluster": -5.3, "HSE06-D3(BJ)": -3.2, "rev-vdW-DF2": -1.7, "RPBE": -0.8, "ωB97M-V on a cluster": -5.0}, "spread_in_decades": 3.6}, {"celsius": 600, "log10_per_second": {"r²SCAN+rVV10": 0.2, "CCSD(T) on a cluster": -0.8, "HSE06-D3(BJ)": 0.9, "rev-vdW-DF2": 2.0, "RPBE": 2.7, "ωB97M-V on a cluster": -0.5}, "spread_in_decades": 2.8}, {"celsius": 800, "log10_per_second": {"r²SCAN+rVV10": 2.9, "CCSD(T) on a cluster": 2.1, "HSE06-D3(BJ)": 3.4, "rev-vdW-DF2": 4.3, "RPBE": 4.9, "ωB97M-V on a cluster": 2.3}, "spread_in_decades": 2.2}, {"celsius": 1000, "log10_per_second": {"r²SCAN+rVV10": 4.7, "CCSD(T) on a cluster": 4.0, "HSE06-D3(BJ)": 5.1, "rev-vdW-DF2": 5.9, "RPBE": 6.4, "ωB97M-V on a cluster": 4.2}, "spread_in_decades": 1.9}]}]}, "notes": ["The first search's path had its top at +2.48 eV from the surface before the step in r²SCAN+rVV10, and a saddle at which none of the step's bonds was clearly changing. So the search was repeated from another seed. That gave a path whose saddles and end reach +2.48 eV, and whose last energy, with any further reactions, is +2.19 eV. It was less sound or not clearly better, so this record gives the first. The first's last energy is +2.19 eV.", "HSE06-D3(BJ)'s exact exchange is on VASP's coarser grid (PRECFOCK = Fast). "], "states": {"about": "All of these are r²SCAN+rVV10's, unless a key names another method. An atom's number is its place in the cell, and a bonded neighbour is any atom within about 1.3 times the sum of the covalent radii, which at a saddle can be a mere contact. Energies count from the surface before the step, with any arriving gas far away. An imaginary wavenumber is from DFT's curvature along a direction that the optimiser's model gave, so its size is roughly a lower limit. Stiff vibrations are the harmonic ones above 1300 cm⁻¹, of the atoms around the reacting bonds alone. A slab's gap and edges are those of the whole thin slab at its k-points, surface states and underside included, so they aren't the material's own. Those points omit Γ, so they can overstate even the slab's gap, and serve only to compare states. Where a molecule has no bound empty level, its LUMO is a state of its box. The dipole is the whole cell's, and is positive where its positive end is on top. Bader's charges are left out where their basins were doubtful, and on a slab with covalent bonds between like atoms, where their signs can mislead. Hirshfeld's are on another scale, and are usually several times smaller. ", "in_order": [{"state": "the surface before the step", "is": "a minimum", "energy_eV": 0.0, "lengths_Å": {"Cl85–H83": 5.75, "Ge84–Cl85": 2.16, "Si2–H83": 1.49}, "stiff_vibrations_per_cm": [2168, 2177], "bonded_neighbours_Å": {"Si2": "H83 1.49, Si4 2.35, Si14 2.35, Si5 2.35", "H83": "Si2 1.49", "Ge84": "Cl85 2.16, Cl86 2.16, Cl87 2.16, Si5 2.45", "Cl85": "Ge84 2.16"}, "hirshfeld_charges_e": {"Si2": 0.06, "H83": -0.07, "Ge84": 0.31, "Cl85": -0.1}, "gap_eV": {"r²SCAN+rVV10": 2.07, "HSE06-D3(BJ)": 2.5}, "band_edges_from_the_vacuum_eV": {"r²SCAN+rVV10": {"highest_filled": -5.99, "lowest_empty": -3.93}, "HSE06-D3(BJ)": {"highest_filled": -6.24, "lowest_empty": -3.74}}, "dipole_e_Å": -0.48}, {"state": "the path's start", "is": "a minimum", "energy_eV": 0.03, "lengths_Å": {"Cl85–H83": 3.02, "Ge84–Cl85": 2.17, "Si2–H83": 1.49}}, {"state": "the saddle", "is": "a saddle", "energy_eV": 2.48, "lengths_Å": {"Cl85–H83": 1.35, "Ge84–Cl85": 3.88, "Si2–H83": 2.19}, "angles_deg": {"Ge84–Cl85–H83": 60, "Si2–H83–Cl85": 171}, "stiff_vibrations_per_cm": [1962, 2157], "bonded_neighbours_Å": {"Si2": "Si5 2.34, Si4 2.36, Si14 2.38", "H83": "Cl85 1.35", "Ge84": "Cl87 2.13, Cl86 2.14, Si5 2.44", "Cl85": "H83 1.35"}, "hirshfeld_charges_e": {"Si2": -0.06, "H83": 0.02, "Ge84": 0.36, "Cl85": -0.17}, "gap_eV": {"r²SCAN+rVV10": 0.98, "HSE06-D3(BJ)": 1.4}, "dipole_e_Å": -0.39}, {"state": "the path's end", "is": "a minimum", "energy_eV": 2.04, "lengths_Å": {"Cl85–H83": 1.29, "Ge84–Cl85": 3.85, "Si2–H83": 2.91}, "stiff_vibrations_per_cm": [2186, 2753], "bonded_neighbours_Å": {"Si2": "Si5 2.35, Si4 2.35, Si14 2.36, Ge84 2.46", "H83": "Cl85 1.29", "Ge84": "Cl87 2.16, Cl86 2.16, Si5 2.39, Si2 2.46", "Cl85": "H83 1.29"}, "hirshfeld_charges_e": {"Si2": -0.01, "H83": 0.06, "Ge84": 0.22, "Cl85": -0.09}, "gap_eV": {"r²SCAN+rVV10": 1.73, "HSE06-D3(BJ)": 2.2}, "dipole_e_Å": -0.52, "other_bonds_since_the_reactants": "Si2–Ge84 formed"}, {"state": "the surface after the step", "is": "a minimum", "stiff_vibrations_per_cm": [2186], "bonded_neighbours_Å": {"Si2": "Si14 2.34, Si4 2.34, Si5 2.35, Ge84 2.42", "Ge84": "Cl86 2.17, Cl87 2.17, Si5 2.42, Si2 2.42"}, "hirshfeld_charges_e": {"Si2": -0.01, "Ge84": 0.22}, "gap_eV": {"r²SCAN+rVV10": 1.77, "HSE06-D3(BJ)": 2.24}, "band_edges_from_the_vacuum_eV": {"r²SCAN+rVV10": {"highest_filled": -5.83, "lowest_empty": -4.05}, "HSE06-D3(BJ)": {"highest_filled": -6.07, "lowest_empty": -3.83}}, "dipole_e_Å": -0.4, "other_bonds_since_the_reactants": "Si2–Ge84 formed"}, {"state": "the leaving gas", "is": "a molecule of HCl", "lengths_Å": {"Cl85–H83": 1.28}, "stiff_vibrations_per_cm": [2975], "bonded_neighbours_Å": {"H83": "Cl85 1.28", "Cl85": "H83 1.28"}, "hirshfeld_charges_e": {"H83": 0.11, "Cl85": -0.11}, "homo_lumo_gap_eV": {"r²SCAN+rVV10": 7.8, "HSE06-D3(BJ)": 8.31}}]}, "structures": {"about": "Positions in Å of the reacting groups and the atoms that hold them, with the vacuum along +z. The slab is periodic in its plane, so two bonded atoms may be printed a cell apart. The minima and saddles are r²SCAN+rVV10's.", "the path's start": "Si2 3.80 1.31 14.85; Si4 1.91 2.70 14.86; Si5 5.76 2.60 14.89; Si14 3.83 -0.02 12.92; H83 3.77 0.42 16.04; Ge84 5.76 3.16 17.25; Cl85 5.70 1.23 18.22; Cl86 7.51 4.09 18.10; Cl87 4.09 4.21 18.13", "the saddle": "Si2 3.77 1.18 15.12; Si4 1.96 2.67 14.86; Si5 5.65 2.49 14.59; Si14 3.86 0.03 13.03; H83 4.22 0.28 17.06; Ge84 5.66 3.36 16.87; Cl85 4.62 -0.10 18.30; Cl86 7.25 2.88 18.22; Cl87 4.03 3.84 18.16", "the path's end": "Si2 3.83 1.40 14.84; Si4 1.90 2.74 14.83; Si5 5.79 2.68 14.75; Si14 3.81 -0.08 13.01; H83 2.87 0.35 17.38; Ge84 4.90 2.21 16.91; Cl85 2.14 -0.04 18.38; Cl86 6.03 0.99 18.30; Cl87 3.76 3.54 18.17"}, "notes_on_the_results": {"doubts": ["At the saddle none of the step's own bonds is clearly forming or breaking: each is either well beyond a bond's length or little changed by the unstable mode, in which Cl85 moves most. So it's either a very loose saddle or that of another motion on the way, such as a group's turning. Values that rest on it are this path's, and a better path may lie lower."]}, "run_times": ["relaxations with the learned potential PET-MAD and D3(BJ) (87 atoms): 36 s on 8 vCPUs (AMD EPYC).", "search for the step's paths with the learned potential PET-MAD and D3(BJ), 2 runs (87 atoms): 1,728 to 2,915 s each on 16 vCPUs (AMD EPYC).", "single points of a molecule or a capped cluster in HSE06-D3(BJ), ωB97M-V, r²SCAN+rVV10, in a triple-zeta basis, in PySCF, 5 runs (2 to 17 atoms): 8 to 196 s each on 8 vCPUs (Intel Xeon).", "CCSD(T) of a molecule or a capped cluster in a triple-zeta basis, with MP2 in a quadruple-zeta one, in PySCF, 4 runs (15 to 17 atoms): 523 to 757 s each on 16 vCPUs (AMD EPYC, Intel Xeon).", "CCSD(T) of a molecule or a capped cluster in a triple-zeta basis, with MP2 in a quadruple-zeta one, in PySCF (2 atoms): 7 s on 8 vCPUs (Intel Xeon)."]}